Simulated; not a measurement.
{"formula": "PbIn2PuO8", "space_group": "Cmmm", "property": "relaxed structure and formation energy", "method": {"name": "r²SCAN", "program": "dft", "known_error": "On compounds of Pa to Cm in our tests, with or without rVV10, it missed over 50 measured formation enthalpies by 0.07 to 0.08 eV per atom and 147 volumes by 2.2% on average."}, "notes": ["A learned potential took the relaxation's first steps, and DFT finished it. No distortion of lower symmetry was looked for, except any that an order of spins or orbitals brings, so the crystal may be unstable against one.", "The values with spin–orbit coupling rest on a further run, with no atom moved and the spins started along c. All the others leave it out. With Pa to Cm we haven't tested the coupling's effect on the formation energy against measurement, and it can differ much between functionals and between programs.", "The hull is built from a list of measured and predicted phases of these elements, in the same method. Most of those were relaxed by a learned potential and then loosely by DFT, which in a few left the potential's cell as it was.", "In our tests the cohesive energies of Th to Cm missed by up to 1 eV per atom.", "Without spin–orbit coupling, which lowers free atoms of Tl, Pb, Bi and Po, the cohesive energy is too high.", "The density takes Pu's mass number as 244.", "A label such as O1 counts that element's sites, in the structure's order.", "Our list of phases has no other structure of this formula, so none was compared.", "A partly filled 5f shell has several states in r²SCAN, and a calculation can end in one that is up to 0.1 eV per atom above the lowest, with another gap and another ranking of the magnetic orders.", "The moments on plutonium are the spins alone, without the orbital moment, which opposes the spin and is usually as large or larger. The real moments on plutonium, and their order, may be quite different, or they may vanish.", "Plutonium has no stable isotope, so this crystal is radioactive.", "Its gap is called direct or indirect in the zone of the magnetic cell, which is twice as large as the crystal's primitive cell and folds its bands. r²SCAN puts the filled 5f levels of plutonium too high and the empty ones too low, so the real gap may be much wider than r²SCAN's, as it was by 1.5 to 2 eV in our tests of three dioxides.", "r²SCAN can choose the wrong magnetic order, or give one to a crystal that really has none."], "values": {"formation_energy_eV_per_atom": -1.839, "energy_above_hull_meV_per_atom": 70, "cohesive_energy_eV_per_atom": 4.64, "band_gap_eV": 0.48, "gap_is_direct": false, "least_direct_gap_eV": 0.62, "density_g_per_cm3": 8.27, "volume_Å3_per_atom": 13.54, "magnetic_order": "antiferromagnetic", "kind_of_order_is_decided_in_this_method": true, "net_moment_μB_per_formula_unit": 0.0, "formation_energy_with_spin_orbit_eV_per_atom": -1.859, "band_gap_with_spin_orbit_eV": 0.42, "dimensions_of_bonding": 3, "is_polar": false, "nearest_neighbours_Å": {"Pu–O": 2.05, "Pb–O": 2.08, "In–O": 2.14}, "neighbours": {"Pb": "6 O (2 at 2.08 and 4 at 2.25 Å) [PbO₆ octahedron, angles 74 to 106°]", "In": "6 O (2 at 2.14, 2 at 2.17 and 2 at 2.18 Å) [InO₆ octahedron, angles 77 to 103°]", "Pu": "6 O (2 at 2.05 and 4 at 2.08 Å) [PuO₆ octahedron, angles 81 to 99°]", "O1": "1 Pb at 2.08 Å and 2 In at 2.14 Å", "O2": "1 Pu at 2.05 Å and 2 In at 2.18 Å", "O3": "1 Pu at 2.08 Å, 1 In at 2.17 Å and 1 Pb at 2.25 Å"}, "shortest_distances_of_other_pairs_Å": {"In–In": 3.36, "Pb–Pu": 3.38, "Pb–In": 3.8, "In–Pu": 3.81}, "lowest_mixture_of_other_formulas": [{"formula": "In2O3", "space_group": "Ia-3", "share_of_atoms": 0.417, "formation_energy_eV_per_atom": -1.851, "structure_is_from": "the Materials Project"}, {"formula": "PbO2", "space_group": "P4_2/mnm", "share_of_atoms": 0.25, "formation_energy_eV_per_atom": -0.964, "structure_is_from": "the Materials Project"}, {"formula": "PuO2", "space_group": "Fm-3m", "share_of_atoms": 0.25, "formation_energy_eV_per_atom": -3.581, "structure_is_from": "the Materials Project"}, {"formula": "O2", "space_group": "C2/m", "share_of_atoms": 0.083, "formation_energy_eV_per_atom": -0.028, "structure_is_from": "the Materials Project"}], "energy_above_that_mixture_meV_per_atom": 70}, "structure": {"cell": {"a": 6.817, "b": 7.044, "c": 6.765}, "sites": [["Pb", "2a", 0, 0, 0], ["In", "4l", 0, 0.5, 0.2486], ["Pu", "2d", 0, 0, 0.5], ["O", "4g", 0.305, 0, 0], ["O", "4h", 0.3002, 0, 0.5], ["O", "8n", 0, 0.192, 0.2658]], "relaxed_in": "r²SCAN", "before_relaxation": {"source": "a calculated one from the Alexandria database", "space_group": "Cmmm", "cell": {"a": 6.919, "b": 7.157, "c": 6.837}, "sites": [["Pb", "2a", 0, 0, 0], ["In", "4l", 0, 0.5, 0.2498], ["Pu", "2d", 0, 0, 0.5], ["O", "4g", 0.3072, 0, 0], ["O", "4h", 0.2993, 0, 0.5], ["O", "8n", 0, 0.191, 0.2704]]}}, "notes_on_the_results": {"notes": ["Through its 6 O, Pb shares edges with 2 Pu, and corners with 8 In. Through its 6 O, In shares edges with 2 In, and corners with 4 Pb and 4 Pu. Through its 6 O, Pu shares edges with 2 Pb, and corners with 8 In.", "The formation energy is relative to fcc Pb, tetragonal In, distorted δ-Pu (not its usual form, antiferromagnetic in r²SCAN, unlike the real metal) and O₂ molecules.", "Spin–orbit coupling changes the gap by at most a third, and on average narrows the direct gaps by under a third of the least one, so the bands are taken not to be inverted by it."]}, "run_times": {"relaxation_and_ground_state": ["The learned potential PET-OMat, first guess at the structure, which DFT may not use (12 atoms): 7 s on 4 vCPUs (Intel Xeon).", "r²SCAN single point, 6 runs: from 17 s (12 atoms, 108 k-points, light settings) to 40 s (12 atoms, 144 k-points, spin-polarised, light settings) on 4 vCPUs (Intel Xeon), summing to 3.2 min.", "r²SCAN single point, 13 runs (spin-polarised): from 12 s (24 atoms, 64 k-points, light settings) to 5.7 min (24 atoms, 288 k-points) on 16 vCPUs (Intel Xeon), summing to 11 min.", "r²SCAN relaxation (12 atoms, 256 k-points, spin-polarised, 6 steps): 67 s on 16 vCPUs (Intel Xeon).", "r²SCAN single point with band energies, 3 runs (24 atoms, spin-polarised): from 22 s (36 k-points, bands at 13 k-points) to 1.9 min (288 k-points, bands at 135 k-points) on 16 vCPUs (Intel Xeon), summing to 3.8 min.", "r²SCAN+SOC single point with band energies, 2 runs (24 atoms, 36 k-points): 3.6 min (bands at 13 k-points) and 27 min (with a search for the band edges over many further k-points) on 16 vCPUs (Intel Xeon).", "Together these used 13 vCPU-hours."]}}